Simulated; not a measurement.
{"formula": "La14Co3Au6", "space_group": "P3m1", "property": "a calculation that gave no result", "of": {"calculation": "a Mössbauer calculation", "settings": {"element": "Au"}}, "method": {"name": "a Mössbauer calculation, for the crystal as relaxed in r²SCAN", "program": "dft"}, "notes": ["The remaining notes are on the crystal's structure and ground state.", "r²SCAN puts the magnetic metals Cr, Fe and Co too low in energy beside many of their compounds, so one that has been made can seem unstable, most of all where that element is among its competing phases."], "caution": "The crystal's structure or ground state is in some doubt; see the notes after the results.", "structure": {"cell": {"a": 10.403, "c": 7.241}, "sites": [["La", "1a", 0, 0, 0], ["La", "1b", "1/3", "2/3", 0.4908], ["La", "3d", 0.1236, 0.8764, 0.4655], ["La", "3d", 0.2096, 0.7904, 0.9565], ["La", "3d", 0.5362, 0.4638, 0.2585], ["La", "3d", 0.7955, 0.2045, 0.7852], ["Co", "1a", 0, 0, 0.68], ["Co", "1b", "1/3", "2/3", 0.1704], ["Co", "1c", "2/3", "1/3", 0.0301], ["Au", "3d", 0.4793, 0.5207, 0.6864], ["Au", "3d", 0.8544, 0.1456, 0.1954]], "relaxed_in": "r²SCAN", "starting_structure": "a calculated one from the Alexandria database"}, "ground_state": {"method": "r²SCAN", "program": "dft", "energy_above_hull_meV_per_atom": 53, "magnetic_order": "ferromagnetic", "kind_of_order_is_decided_in_this_method": false}, "notes_on_the_results": {"notes": ["The electrons settled in another state when they were calculated again.", "The remaining notes are on the crystal's structure and ground state.", "The magnetic order is undecided, since the lowest states are too close to rank with confidence. DFT often gives a metal weak moments that the real one lacks, so this one's may not be real."]}, "run_times": {"this_calculation": ["r²SCAN single point with electric field gradients, 5 runs (23 atoms, spin-polarised, 800 eV cutoff): from 16 min (175 k-points) to 33 min (252 k-points) on 16 vCPUs (Intel Xeon), summing to 1.9 h."]}}